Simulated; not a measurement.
{"series": "Binding of C₂H₇NO, to give M(III) with 2 × ethanolamine, at a net charge of +3", "what_changes": "the element M", "about": "These values are gathered from the members' own records, and the series may have further members that aren't given here. A pair of members is compared in the methods that have both. The methods disagree on it if two put it in opposite orders, each by more than any stated margin, and it's otherwise too close to tell if one is within that margin. Signs are counted likewise. A percentage is null where the mean size is within the margin. Agreement between methods doesn't show that they're right.", "quantities": [{"quantity": "log₁₀ K of binding, with 12 outer waters", "methods_and_checks": ["Single points in def2-TZVPD and SMD water, with any CCSD(T) in a local approximation (DLPNO) and near its basis limit, on B3LYP-D4's structures and vibrations of the lowest forms that a learned potential proposed, at 25 °C. Any CCSD(T) has ωB97M-V's outer waters. All methods share their arrangements, which scatter by about 6 kJ/mol a solute, so small differences between members may be chance. Against 553 binding constants that were measured, or follow from measured constants, ωB97M-V's values with 12 outer waters were 2.5 powers of ten off on average (50% of their mean size), with a mean error of +1.8. The other methods' average misses were: PBE0-D3(BJ) 3.3, r²SCAN-D4 2.9, CCSD(T) 2.5 (on 131). Between like-charged cases that differ only in the ion or the ligand, the 2741 changes were off by 67% of their measured mean size, and 92% of the 1754 of a power of ten or more had the right sign. Within one oxidation state, the 2708 changes were off by 67% of their measured mean size, and 92% of the 1736 of a power of ten or more had the right sign. The check of ωB97M-V, whose marks were 2 powers of ten, 50% and 85%, was missed."], "members": [{"member": "Cr", "note": "[Cr(C₂H₈NO)(OH)(H₂O)₄]³⁺ + C₂H₇NO ⇌ [Cr(C₂H₇NO)(C₂H₈NO)(OH)(H₂O)₂]³⁺ + 2 H₂O.", "ωB97M-V": 6.2, "PBE0-D3(BJ)": 7.5, "r²SCAN-D4": 6.2}, {"member": "Fe", "note": "[Fe(C₂H₇NO)(H₂O)₅]³⁺ + C₂H₇NO ⇌ [Fe(C₂H₈NO)₂(OH)₂(H₂O)₂]³⁺ + H₂O.", "ωB97M-V": 6.0, "PBE0-D3(BJ)": 5.4, "r²SCAN-D4": 5.1}, {"member": "Co", "note": "[Co(C₂H₇NO)(H₂O)₄]³⁺ + C₂H₇NO ⇌ [Co(C₂H₇NO)₂(H₂O)₂]³⁺ + 2 H₂O.", "ωB97M-V": 12.1, "PBE0-D3(BJ)": 12.6, "r²SCAN-D4": 11.8, "CCSD(T)": 13.9}, {"member": "Ga", "note": "[Ga(C₂H₇NO)(H₂O)₄]³⁺ + C₂H₇NO ⇌ [Ga(C₂H₇NO)(C₂H₈NO)(OH)(H₂O)₂]³⁺ + H₂O.", "ωB97M-V": 3.3, "PBE0-D3(BJ)": 4.3, "r²SCAN-D4": 2.6}, {"member": "Ru", "note": "[Ru(C₂H₇NO)(H₂O)₄]³⁺ + C₂H₇NO ⇌ [Ru(C₂H₇NO)₂(H₂O)₂]³⁺ + 2 H₂O. Its record lists a doubt.", "ωB97M-V": 7.3, "PBE0-D3(BJ)": 9.2, "r²SCAN-D4": 7.8}, {"member": "In", "note": "[In(C₂H₇NO)(H₂O)₄]³⁺ + C₂H₇NO ⇌ [In(C₂H₇NO)₂(H₂O)₂]³⁺ + 2 H₂O. Its record lists a doubt.", "ωB97M-V": 3.4, "PBE0-D3(BJ)": 3.9, "r²SCAN-D4": 2.9, "CCSD(T)": 4.2}, {"member": "Au", "note": "[Au(C₂H₇NO)(H₂O)₃]³⁺ + C₂H₇NO ⇌ [Au(C₂H₇NO)₂(H₂O)]³⁺ + 2 H₂O. Its record lists a doubt.", "ωB97M-V": 11.4, "PBE0-D3(BJ)": 11.9, "r²SCAN-D4": 9.9}, {"member": "Bi", "note": "[Bi(C₂H₈NO)(OH)(H₂O)₅]³⁺ + C₂H₇NO ⇌ [Bi(C₂H₆NO)(C₂H₈NO)(H₂O)₄]³⁺ + 2 H₂O.", "ωB97M-V": 6.1, "PBE0-D3(BJ)": 7.0, "r²SCAN-D4": 6.1}], "agreement": {"margin": 0.5, "all methods": {"on_each_member's_sign": {"agree": 8, "disagree": 0}, "on_each_pair's_order": {"agree": 24, "disagree": 0, "too_close_to_tell": 4}}, "PBE0-D3(BJ) against ωB97M-V": {"on_each_member's_sign": {"agree": 8, "disagree": 0}, "on_each_pair's_order": {"agree": 24, "disagree": 0, "too_close_to_tell": 4}, "mean_difference": 0.75, "mean_absolute_difference_as_percent_of_the_mean_size": 12.9, "mean_absolute_difference_in_changes_between_members_as_percent_of_their_mean_size": 22.2}, "r²SCAN-D4 against ωB97M-V": {"on_each_member's_sign": {"agree": 8, "disagree": 0}, "on_each_pair's_order": {"agree": 24, "disagree": 0, "too_close_to_tell": 4}, "mean_difference": -0.425, "mean_absolute_difference_as_percent_of_the_mean_size": 7.9, "mean_absolute_difference_in_changes_between_members_as_percent_of_their_mean_size": 19.7}, "CCSD(T) against ωB97M-V": {"on_each_member's_sign": {"agree": 2, "disagree": 0}, "on_each_pair's_order": {"agree": 1, "disagree": 0}, "mean_difference": 1.3, "mean_absolute_difference_as_percent_of_the_mean_size": 16.8, "mean_absolute_difference_in_changes_between_members_as_percent_of_their_mean_size": 11.5}}}, {"quantity": "log₁₀ K of binding, with no outer waters", "methods_and_checks": ["Single points in def2-TZVPD and SMD water, with any CCSD(T) in a local approximation (DLPNO) and near its basis limit, on B3LYP-D4's structures and vibrations of the lowest forms that a learned potential proposed, at 25 °C. Each species' form was chosen by ωB97M-V, allowing for outer waters, and so needn't be its lowest without them, or in another method. Against 553 binding constants that were measured, or follow from measured constants, ωB97M-V's values with no outer waters were 9.3 powers of ten off on average (185% of their mean size), with a mean error of +9.3. The other methods' average misses were: PBE0-D3(BJ) 10.0, r²SCAN-D4 10.1, LC-ωPBE-D3(BJ) 10.4, CCSD(T) 9.1 (on 188). Between like-charged cases that differ only in the ion or the ligand, the 2741 changes were off by 121% of their measured mean size, and 93% of the 1754 of a power of ten or more had the right sign. Within one oxidation state, the 2708 changes were off by 120% of their measured mean size, and 93% of the 1736 of a power of ten or more had the right sign. The check of ωB97M-V, whose marks were 2 powers of ten, 50% and 85%, was missed."], "members": [{"member": "Cr", "note": "[Cr(C₂H₈NO)(OH)(H₂O)₄]³⁺ + C₂H₇NO ⇌ [Cr(C₂H₇NO)(C₂H₈NO)(OH)(H₂O)₂]³⁺ + 2 H₂O.", "ωB97M-V": 8.6, "PBE0-D3(BJ)": 9.4, "r²SCAN-D4": 8.7, "LC-ωPBE-D3(BJ)": 10.4}, {"member": "Fe", "note": "[Fe(C₂H₇NO)(H₂O)₅]³⁺ + C₂H₇NO ⇌ [Fe(C₂H₈NO)₂(OH)₂(H₂O)₂]³⁺ + H₂O.", "ωB97M-V": 8.6, "PBE0-D3(BJ)": 9.1, "r²SCAN-D4": 8.4, "LC-ωPBE-D3(BJ)": 9.4}, {"member": "Co", "note": "[Co(C₂H₇NO)(H₂O)₄]³⁺ + C₂H₇NO ⇌ [Co(C₂H₇NO)₂(H₂O)₂]³⁺ + 2 H₂O.", "ωB97M-V": 15.0, "PBE0-D3(BJ)": 15.8, "r²SCAN-D4": 15.4, "LC-ωPBE-D3(BJ)": 17.4, "CCSD(T)": 16.7}, {"member": "Ga", "note": "[Ga(C₂H₇NO)(H₂O)₄]³⁺ + C₂H₇NO ⇌ [Ga(C₂H₇NO)(C₂H₈NO)(OH)(H₂O)₂]³⁺ + H₂O.", "ωB97M-V": 9.2, "PBE0-D3(BJ)": 10.2, "r²SCAN-D4": 10.0, "LC-ωPBE-D3(BJ)": 10.2}, {"member": "Ru", "note": "[Ru(C₂H₇NO)(H₂O)₄]³⁺ + C₂H₇NO ⇌ [Ru(C₂H₇NO)₂(H₂O)₂]³⁺ + 2 H₂O. Its record lists a doubt.", "ωB97M-V": 13.8, "PBE0-D3(BJ)": 14.7, "r²SCAN-D4": 14.3, "LC-ωPBE-D3(BJ)": 15.4}, {"member": "In", "note": "[In(C₂H₇NO)(H₂O)₄]³⁺ + C₂H₇NO ⇌ [In(C₂H₇NO)₂(H₂O)₂]³⁺ + 2 H₂O. Its record lists a doubt.", "ωB97M-V": 8.1, "PBE0-D3(BJ)": 8.8, "r²SCAN-D4": 7.8, "LC-ωPBE-D3(BJ)": 9.6, "CCSD(T)": 9.0}, {"member": "Au", "note": "[Au(C₂H₈NO)(OH)(H₂O)₂]³⁺ + C₂H₇NO ⇌ [Au(C₂H₇NO)₂(H₂O)]³⁺ + 2 H₂O. Its record lists a doubt.", "ωB97M-V": 19.9, "PBE0-D3(BJ)": 20.4, "r²SCAN-D4": 19.4, "LC-ωPBE-D3(BJ)": 21.2, "CCSD(T)": 22.2}, {"member": "Bi", "note": "[Bi(C₂H₈NO)(OH)(H₂O)₅]³⁺ + C₂H₇NO ⇌ [Bi(C₂H₆NO)(C₂H₈NO)(H₂O)₄]³⁺ + 2 H₂O.", "ωB97M-V": 8.8, "PBE0-D3(BJ)": 9.8, "r²SCAN-D4": 9.0, "LC-ωPBE-D3(BJ)": 10.4}], "agreement": {"margin": 0.5, "all methods": {"on_each_member's_sign": {"agree": 8, "disagree": 0}, "on_each_pair's_order": {"agree": 21, "disagree": 0, "too_close_to_tell": 7}}, "PBE0-D3(BJ) against ωB97M-V": {"on_each_member's_sign": {"agree": 8, "disagree": 0}, "on_each_pair's_order": {"agree": 22, "disagree": 0, "too_close_to_tell": 6}, "mean_difference": 0.775, "mean_absolute_difference_as_percent_of_the_mean_size": 6.7, "mean_absolute_difference_in_changes_between_members_as_percent_of_their_mean_size": 5.1}, "r²SCAN-D4 against ωB97M-V": {"on_each_member's_sign": {"agree": 8, "disagree": 0}, "on_each_pair's_order": {"agree": 22, "disagree": 0, "too_close_to_tell": 6}, "mean_difference": 0.125, "mean_absolute_difference_as_percent_of_the_mean_size": 3.3, "mean_absolute_difference_in_changes_between_members_as_percent_of_their_mean_size": 11.5}, "LC-ωPBE-D3(BJ) against ωB97M-V": {"on_each_member's_sign": {"agree": 8, "disagree": 0}, "on_each_pair's_order": {"agree": 21, "disagree": 0, "too_close_to_tell": 7}, "mean_difference": 1.5, "mean_absolute_difference_as_percent_of_the_mean_size": 13.0, "mean_absolute_difference_in_changes_between_members_as_percent_of_their_mean_size": 12.4}, "CCSD(T) against ωB97M-V": {"on_each_member's_sign": {"agree": 3, "disagree": 0}, "on_each_pair's_order": {"agree": 3, "disagree": 0}, "mean_difference": 1.63, "mean_absolute_difference_as_percent_of_the_mean_size": 11.4, "mean_absolute_difference_in_changes_between_members_as_percent_of_their_mean_size": 11.9}}}, {"quantity": "the product's shortest bond from the centre to that ligand, in Å", "methods_and_checks": ["B3LYP-D4 in C-PCM water, with no outer waters. Each species' form was chosen by ωB97M-V, allowing for outer waters, and so needn't be its lowest without them, or in another method."], "members": [{"member": "Cr", "note": "In [Cr(C₂H₇NO)(C₂H₈NO)(OH)(H₂O)₂]³⁺.", "B3LYP-D4": 2.056}, {"member": "Fe", "note": "In [Fe(C₂H₈NO)₂(OH)₂(H₂O)₂]³⁺.", "B3LYP-D4": 2.106}, {"member": "Co", "note": "In [Co(C₂H₇NO)₂(H₂O)₂]³⁺.", "B3LYP-D4": 1.92}, {"member": "Ga", "note": "In [Ga(C₂H₇NO)(C₂H₈NO)(OH)(H₂O)₂]³⁺.", "B3LYP-D4": 2.037}, {"member": "Ru", "note": "In [Ru(C₂H₇NO)₂(H₂O)₂]³⁺.", "B3LYP-D4": 2.019}, {"member": "In", "note": "In [In(C₂H₇NO)₂(H₂O)₂]³⁺.", "B3LYP-D4": 2.219}, {"member": "Au", "note": "In [Au(C₂H₇NO)₂(H₂O)]³⁺.", "B3LYP-D4": 2.037}, {"member": "Bi", "note": "In [Bi(C₂H₆NO)(C₂H₈NO)(H₂O)₄]³⁺.", "B3LYP-D4": 2.174}]}]}